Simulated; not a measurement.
{"formula": "Ba2Pt6SiP", "space_group": "R-3m", "property": "relaxed structure and formation energy", "method": {"name": "r²SCAN", "program": "our DFT code", "known_error": "On alloys and other crystals with few anions or none in our tests, it missed measured formation enthalpies by 0.05 eV per atom and volumes by 1.5% on average. Its competing phases and elements may have used any of our builds. Put on one zero, their energies agreed within 0.13 meV per atom in nine of ten, but about one magnetic run in fifty ended in another state."}, "notes": ["A learned potential took the relaxation's first steps, and DFT finished it. No distortion of lower symmetry was looked for, except any that an order of spins or orbitals brings, so the crystal may be unstable against one.", "The values with spin–orbit coupling rest on a further run, with no atom moved. All the others leave it out. In our tests on six compounds, our DFT code and VASP differed by 0.01 eV per atom on average in the coupling's effect on the formation energy.", "The hull is built from a list of measured and predicted phases of these elements, in the same method. Most of those were relaxed by a learned potential and then loosely by DFT, which in a few left the potential's cell as it was.", "In our tests the cohesive energies of 22 transition metals missed by 0.4 eV per atom on average, and a compound carries its elements' errors in proportion.", "The states at the Fermi level are averaged over about 0.1 eV.", "Our list of phases has no other structure of this formula, so none was compared."], "values": {"formation_energy_eV_per_atom": -0.899, "energy_above_hull_meV_per_atom": 15, "cohesive_energy_eV_per_atom": 5.52, "band_gap_eV": 0.0, "states_at_fermi_level_per_eV_per_atom": 0.37, "unenhanced_sommerfeld_coefficient_mJ_per_K2_per_mol_of_atoms": 0.87, "density_g_per_cm3": 12.18, "volume_Å3_per_atom": 20.51, "magnetic_order": "none", "formation_energy_with_spin_orbit_eV_per_atom": -0.852, "band_gap_with_spin_orbit_eV": 0.0, "states_at_fermi_level_with_spin_orbit_per_eV_per_atom": 0.39, "dimensions_of_bonding": 3, "is_polar": false, "nearest_neighbours_Å": {"Pt–P": 2.38, "Pt–Si": 2.45, "Ba–Pt": 3.31}, "neighbours": {"Ba": "12 Pt (3 at 3.31, 3 at 3.41 and 6 at 3.50 Å), 1 P at 3.46 Å, 3 Si at 3.86 Å and 3 Ba at 4.05 Å", "Pt": "1 P at 2.38 Å, 1 Si at 2.45 Å, 4 Pt (2 at 2.73 and 2 at 2.81 Å) and 4 Ba (1 at 3.31, 1 at 3.41 and 2 at 3.50 Å)", "Si": "6 Pt at 2.45 Å", "P": "6 Pt at 2.38 Å and 2 Ba at 3.46 Å [PPt₆Ba₂ cube]"}, "lowest_mixture_of_other_formulas": [{"formula": "BaPt2P", "space_group": "I4_1/amd", "share_of_atoms": 0.32, "formation_energy_eV_per_atom": -1.05, "structure_is_from": "Alexandria"}, {"formula": "Ba2Pt4Si", "space_group": "I-4m2", "share_of_atoms": 0.28, "formation_energy_eV_per_atom": -0.989, "structure_is_from": "our own calculations"}, {"formula": "Ba2Pt8P", "space_group": "Amm2", "share_of_atoms": 0.22, "formation_energy_eV_per_atom": -0.745, "structure_is_by_analogy": true}, {"formula": "Pt2Si", "space_group": "I4/mmm", "share_of_atoms": 0.18, "formation_energy_eV_per_atom": -0.769, "structure_is_from": "the Materials Project"}], "energy_above_that_mixture_meV_per_atom": 15}, "structure": {"cell": {"a": 6.562, "c": 16.505}, "sites": [["Ba", "6c", 0, 0, 0.2901], ["Pt", "18h", 0.1387, 0.8613, 0.1139], ["Si", "3a", 0, 0, 0], ["P", "3b", 0, 0, 0.5]], "relaxed_in": "r²SCAN", "before_relaxation": {"source": "a calculated one from the Alexandria database", "space_group": "R-3m", "cell": {"a": 6.612, "c": 16.641}, "sites": [["Ba", "6c", 0, 0, 0.2898], ["Pt", "18h", 0.1389, 0.8611, 0.1137], ["Si", "3a", 0, 0, 0], ["P", "3b", 0, 0, 0.5]]}}, "notes_on_the_results": {"notes": ["The formation energy is relative to bcc Ba, fcc Pt, diamond Si and black P (measured enthalpies usually start from red P or else from white P, which lies higher).", "No lower state came from starting with parallel spins."]}, "run_times": {"relaxation_and_ground_state": ["The learned potential PET-MAD, first guess at the structure, which DFT may not use (10 atoms): 16 s on 4 vCPUs (AMD EPYC).", "Our DFT code, r²SCAN single point, 5 runs (10 atoms): from 8 s (196 k-points, light settings) to 32 s (196 k-points, spin-polarised, light settings) on 4 vCPUs, summing to 90 s.", "Our DFT code, r²SCAN relaxation (10 atoms, 6×6×6 k-mesh, 5 steps): 9 s on 16 vCPUs (AMD EPYC).", "Our DFT code, r²SCAN single point with band energies (10 atoms, 6×6×6 k-mesh, bands at 111 k-points): 7 s on 16 vCPUs (AMD EPYC).", "Our DFT code, r²SCAN single point with density of states (10 atoms, 108 k-points, 864-point k-mesh for the density of states): 40 s on 4 vCPUs (Intel Xeon).", "Our DFT code, r²SCAN+SOC single point with density of states (10 atoms, 108 k-points, 864-point k-mesh for the density of states): 24 s on 16 vCPUs (AMD EPYC).", "Together these used 20 vCPU-minutes."]}}